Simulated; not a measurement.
{"material": "A free film of monoclinic (P2₁/c) ZrO2 with (-111) faces, 3 layers of cations thick, at its crystal's own lattice, bare", "series": ["A free film of monoclinic (P2₁/c) ZrO2 with (-111) faces, at its crystal's own lattice, bare. What changes is the thickness.", "A free film of a compound in the phase monoclinic (P2₁/c) with (-111) faces, 3 layers of cations thick, at its crystal's own lattice, bare. What changes is the compound.", "A free film of monoclinic (P2₁/c) ZrO2 with (-111) faces, 3 layers of cations thick, bare. What changes is the strain.", "A free film of monoclinic (P2₁/c) ZrO2 with (-111) faces, 3 layers of cations thick, at its crystal's own lattice, with both faces ended alike. What changes is the ending.", "A free film of ZrO2 with faces that come from the fluorite cube's {111}, 3 layers of cations thick, at its crystal's own lattice, bare. What changes is the phase and its face."], "method": "Plane-wave PAW DFT in VASP 6.6.1, with static nuclei and a 600 eV cutoff, on a neutral periodic film of Zr12O24 with 14 Å of vacuum and a dipole correction. It was cut from the crystal's r²SCAN+rVV10 structure (indexed on a cell of 5.130, 5.234 and 5.291 Å at 90.0°, 99.1° and 90.0°), with a face of 6.760 × 7.328 Å at 63.6°. Energies are on a 1×2 k-mesh that is shifted off Γ. Levels are on a 2×2 one with Γ, which can miss a band's edge, and so are HSE06's energies, as differences from r²SCAN+rVV10's. One-shot HSE06 is HSE06's energy and levels on r²SCAN+rVV10's orbitals, without self-consistency. There is no vibrational energy, substrate or electrode. The learned potential PET-MAD, with an electrostatic term of ours, relaxed 260 arrangements of a face on 1 cut between the layers of cations, with the inside held, and then 10 whole films. It also relaxed 3 starts made from the forms that like films take at another thickness or strain, in a smaller cell or in a like compound. With steps from PET-MAD, r²SCAN+rVV10 relaxed 1 structure. No larger cell was searched, and no other phase unless this film or a like one fell into it. Every atom was free, with no symmetry. The other functionals' values are single points on that structure and on its crystal's. By our own marks, a film keeps its phase if at most a twentieth of its middle layers' bonds break, as few are new, and as vectors they lie within 0.42 Å of the crystal's on average. A bond that moves by over 1.2 Å counts as broken.", "known_errors": ["r²SCAN+rVV10's bare surface energies, as means over Wulff shapes, against 17 measured on oxides, nearly all by calorimetry on powders: 28% off on average (our mark is 25%), and 7 are too large in size; the changes between them are 79% off (mark 50%), and 37 of 49 go the right way. This missed our marks. The measurements disagree too: monoclinic ZrO2 has 3.45 J/m² by its heat of solution (Radha et al., 2009), and 1.93 by that of adsorbing water (Drazin and Castro, 2015).", "r²SCAN+rVV10's shifts of the outer atoms, against 18 from diffraction on TiO2, Al2O3, MgO and ZnO: 64% off on average (our mark is 40%), and 12 are too large in size; 16 of 18 have the right sign. This missed our marks.", "The crystals' ionisation energies in HSE06, one-shot or self-consistent, against 9 from photoemission on oxides and GaN: 7% off on average (our mark is 10%), and 3 are too large in size; the changes between them are 71% off (mark 50%), and 24 of 27 go the right way. This missed our marks.", "A search with twice the effort, from another seed, found a lower form, by over 0.02 J/m², in 0 of 40 bare films that keep their phase. The largest gain was 0.00 J/m², or 0% of their mean surface energy.", "The records give the forms so found, but a film with no such start may have missed as much.", "In PBEsol, Quantum ESPRESSO's energies for each area differ from VASP's by 1.1% on average, in 82 of our bare films.", "On average over the 319 of our bare ZrO2 films that had both, one-shot HSE06 differs from self-consistent HSE06 by 0.2% in the energy for each area, +0.05 eV (+0.6%) in the ionisation energy and +0.12 eV (+2.4%) in the gap."], "thickness_at_the_crystal's_density_nm": 0.95, "r²SCAN+rVV10_phase": "Of the 50 bonds that its middle has as cut, it has broken 0, and it has made 0 new. As vectors they lie 0.11 Å from the crystal's. The coordination there is 6.8. So it keeps its phase.", "energies": {"about": "The film's energy over that of its crystal, for the area of its two faces, so it's their mean.", "surface_energy_J_per_m2": {"r²SCAN+rVV10": 1.36, "r²SCAN": 1.142, "PBEsol": 1.084, "LDA": 1.295, "one-shot HSE06": 1.046, "HSE06": 1.045, "spread_as_percent_of_the_main_value": 23}, "the_compound's_usual_phase": "monoclinic (P2₁/c)", "the_film's_energy_over_that_phase's_crystal_meV_per_cation": {"r²SCAN+rVV10": 627.9, "r²SCAN": 527.3, "PBEsol": 500.4, "LDA": 597.9, "one-shot HSE06": 483.0, "HSE06": 482.5}}, "r²SCAN+rVV10_stress": {"about": "The film's stress beyond its crystal's, as the mean of its two faces. It's positive where a face would shrink, and x is along the cell's first axis.", "surface_stress_N_per_m": {"xx": 3.63, "yy": 2.14, "xy": 0.14}}, "levels_eV": {"the_top's_vacuum_over_the_bottom's": {"r²SCAN+rVV10": 0.0, "r²SCAN": 0.0, "PBEsol": 0.0, "LDA": 0.0, "HSE06": 0.0}, "about_the_edges": "Against the vacuum beside each face. The film's own edges are its last filled and first empty levels, wherever in the film they lie. The crystal's edges are those of the bulk, placed by the mean potential at the middle layers' cations, so they leave out surface states and confinement.", "the_film's_own_edges": {"r²SCAN+rVV10": {"top": {"ionisation_energy": 6.84, "electron_affinity": 2.73}, "bottom": {"ionisation_energy": 6.85, "electron_affinity": 2.73}, "gap": 4.11}, "one-shot HSE06": {"top": {"ionisation_energy": 7.59, "electron_affinity": 2.29}, "bottom": {"ionisation_energy": 7.59, "electron_affinity": 2.29}, "gap": 5.3}, "HSE06": {"top": {"ionisation_energy": 7.54, "electron_affinity": 2.35}, "bottom": {"ionisation_energy": 7.54, "electron_affinity": 2.35}, "gap": 5.19}}, "the_crystal's_edges": {"r²SCAN+rVV10": {"top": {"ionisation_energy": 7.15, "electron_affinity": 3.01}, "bottom": {"ionisation_energy": 7.15, "electron_affinity": 3.01}, "gap": 4.15}, "one-shot HSE06": {"top": {"ionisation_energy": 7.88, "electron_affinity": 2.57}, "bottom": {"ionisation_energy": 7.88, "electron_affinity": 2.57}, "gap": 5.31}, "HSE06": {"top": {"ionisation_energy": 7.84, "electron_affinity": 2.63}, "bottom": {"ionisation_energy": 7.85, "electron_affinity": 2.63}, "gap": 5.22}}}, "r²SCAN+rVV10_structure": {"about": "Coordinations are Hoppe's effective ones, with their weighted bond lengths. An anion's charge is Bader's, with its hydrogens'. A face's anions are those down to 1.2 Å under its outer layer of cations.", "space_group_within_0.05_A": "P-1", "its_cut_leaves_two_like_faces": true, "the_crystal": {"coordination": 6.7, "bond_A": 2.143, "bader_charge_e": 2.68, "anions": ["4 O on 3 cations at 2.10 Å, -1.31 e", "4 O on 4 cations at 2.21 Å, -1.36 e"]}, "layers_of_cations_from_the_top": {"coordination": [5.8, 6.8, 5.8], "bond_A": [2.122, 2.144, 2.122], "bader_charge_e": [2.64, 2.68, 2.64]}, "spacings_between_them_A": [3.178, 3.178], "their_changes_from_the_crystal's_percent": [0.6, 0.6], "each_face's_anions_and_any_foreign_ones_inside": {"top": ["1 O on 2 cations at 1.98 Å, -1.21 e", "4 O on 3 cations at 2.15 Å, -1.34 e", "2 O on 4 cations at 2.20 Å, -1.36 e"], "bottom": ["1 O on 2 cations at 1.98 Å, -1.21 e", "4 O on 3 cations at 2.15 Å, -1.34 e", "2 O on 4 cations at 2.20 Å, -1.36 e"]}, "cell_A": [[6.76, 0.0, 0.0], [3.255, 6.566, 0.0], [0.0, 0.0, 22.8]], "fractional_positions": {"O": "0.3838 0.9563 0.6933; 0.7629 0.0874 0.6736; 0.2974 0.5976 0.6697; 0.9986 0.2638 0.6520; 0.7312 0.6273 0.6436; 0.4066 0.2722 0.6077; 0.9606 0.7955 0.5990; 0.3173 0.9215 0.5838; 0.6972 0.3454 0.5554; 0.0635 0.4503 0.5391; 0.6149 0.9779 0.5292; 0.3039 0.6213 0.5084; 0.0240 0.0040 0.4915; 0.7130 0.6472 0.4707; 0.2645 0.1748 0.4608; 0.6308 0.2797 0.4445; 0.0109 0.7031 0.4162; 0.3674 0.8295 0.4010; 0.9214 0.3527 0.3922; 0.5969 0.9975 0.3564; 0.3296 0.3608 0.3479; 0.0306 0.0273 0.3302; 0.5652 0.5373 0.3263; 0.9442 0.6685 0.3067", "Zr": "0.1310 0.9406 0.6538; 0.6429 0.3846 0.6425; 0.5933 0.9417 0.6306; 0.0835 0.4930 0.6304; 0.4239 0.3102 0.5155; 0.9416 0.7684 0.5050; 0.3865 0.8569 0.4950; 0.9040 0.3151 0.4844; 0.2445 0.1319 0.3695; 0.7346 0.6831 0.3693; 0.6856 0.2399 0.3574; 0.1972 0.6838 0.3461"}}, "run_times": ["a crystal's r²SCAN+rVV10 relaxation in VASP, with steps from PET-MAD (12 atoms): 274 s on 16 vCPUs (AMD EPYC).", "a search of the faces with the learned potential PET-MAD, 2 runs (36 atoms): 150 to 169 s each on 16 vCPUs (AMD EPYC, Intel Xeon).", "a film's r²SCAN+rVV10 relaxation in VASP, with steps from PET-MAD (36 atoms): 400 s on 16 vCPUs (Intel Xeon).", "relaxations with the learned potential PET-MAD, 2 runs (36 atoms): 34 to 58 s each on 8 vCPUs (AMD EPYC, Intel Xeon).", "a film's single points in VASP, in r²SCAN+rVV10, r²SCAN, PBEsol and the LDA, with Bader's charges by critic2 (36 atoms): 456 s on 16 vCPUs (AMD EPYC).", "a film's one-shot HSE06 single point in VASP, after one in r²SCAN+rVV10 (36 atoms): 477 s on 16 vCPUs (Intel Xeon).", "a film's HSE06 single point in VASP, after one in r²SCAN+rVV10 (36 atoms): 2,587 s on 32 vCPUs (AMD EPYC).", "a crystal's single points in VASP, in r²SCAN+rVV10, r²SCAN, PBEsol and the LDA, with Bader's charges by critic2 (12 atoms): 253 s on 8 vCPUs (AMD EPYC).", "a crystal's one-shot HSE06 single point in VASP, after one in r²SCAN+rVV10, 2 runs (12 atoms): 197 to 276 s each on 8 vCPUs (AMD EPYC).", "a crystal's HSE06 single point in VASP, after one in r²SCAN+rVV10, 2 runs (12 atoms): 1,028 to 1,148 s each on 32 vCPUs (AMD EPYC).", "a crystal's single points in VASP, in r²SCAN+rVV10, r²SCAN, PBEsol and the LDA, with Bader's charges by critic2 (12 atoms): 179 s on 16 vCPUs (AMD EPYC)."]}